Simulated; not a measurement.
{"formula": "Ho2O2(CN2)", "space_group": "P-3m1", "property": "lattice thermal conductivity", "of": {"temperature_K": 600}, "method": {"name": "the phonons' Boltzmann equation with three-phonon, four-phonon and isotope scattering, and wave-like tunnelling between branches, on forces from r²SCAN", "program": "Our DFT code, phono3py 4.13 and FourPhonon 1.3, with our own scripts for the force constants", "known_error": "In our test of r²SCAN near 300 K on 7 crystals with such strongly damped phonons, it was typically a factor of 1.4 from the measured value, and mostly too low."}, "notes": ["The crystal is taken as perfectly ordered, and any mixing of its elements on one kind of site, as in a solid solution, would usually lower the conductivity, and greatly if their masses differ widely.", "The conductivity is a mean over directions, for the perfect lattice as it is at 0 K, whether or not that survives to this temperature.", "The force constants were fitted to the forces in 114 randomly displaced supercells, with Born charges found by perturbation theory in our DFT code with r²SCAN.", "The strongest bonds set the cubic forces' share, which says little of a loosely held atom.", "The carriers' medians are weighted by the heat that each mode carries, and that of the free path needn't be the product of the other two. These medians follow whichever modes still carry the heat, so more scattering can raise them.", "Branches are counted from the lowest at each wavevector.", "The phonons' mesh has 1,575 wavevectors, and a listed mode's share of the heat is that of all its equivalent wavevectors together. The modes nearest Γ also stand for the longer waves that the mesh misses, so their shares, and those of the lowest frequencies, depend on the mesh. The four-phonon rates are sampled at random, so the lifetime and share of a mode that is scattered mostly that way can be far off.", "Tunnelling between branches is in the conductivity, and is left out of the shares of the heat and of the medians.", "The 4f levels of Ho, which scatter phonons and hold heat in a real crystal, are left out.", "Wavevectors q are in the reciprocal axes of the conventional cell.", "Our tests of these vibrations against measurement had no crystal with a partly filled 4f shell in the core.", "The remaining notes are on the crystal's structure and ground state.", "Ho is calculated as trivalent, with its 4f electrons held in the core, so their moment and levels are left out. Its PAW file is pslibrary's, regenerated with an added f projector that was set by agreement with VASP.", "The gap in r²SCAN is usually too narrow, but the 4f levels that are left out, above all Pr's and Tb's, can really lie inside a wide gap, and make the real one narrower still."], "caution": "Some of these results are doubtful; see the notes after them.", "structure": {"cell": {"a": 3.679, "c": 8.131}, "sites": [["Ho", "2d", "1/3", "2/3", 0.3233], ["C", "1a", 0, 0, 0], ["O", "2d", "1/3", "2/3", 0.6026], ["N", "2c", 0, 0, 0.1509]], "relaxed_in": "r²SCAN", "starting_structure": "a calculated one from the Materials Project"}, "values": {"conductivity_W_per_m_K": 4.2, "conductivity_by_axis_W_per_m_K": {"a": 4.7, "b": 4.7, "c": 3.1}, "isotopically_pure_conductivity_W_per_m_K": 4.2, "conductivity_in_100_nm_grains_W_per_m_K": 3.5, "conductivity_by_axis_within_one_100_nm_grain_W_per_m_K": {"a": 4.0, "b": 4.0, "c": 2.6}, "frequency_below_which_heat_is_carried_in_100_nm_grains_cm-1": {"50%": 88, "90%": 186}, "percent_of_heat_by_the_lowest_three_branches_in_100_nm_grains": 70, "lattice_thermal_diffusivity_mm2_per_s": 1.6, "isochoric_heat_capacity_MJ_per_m3_K": 2.67, "heat_carriers": {"median_free_path_nm": 12, "median_speed_km_per_s": 2.6, "median_lifetime_ps": 4.2, "percent_of_heat_capacity_that_carries_half_the_heat": 2.6}, "frequency_below_which_heat_is_carried_cm-1": {"50%": 77, "90%": 173}, "percent_of_heat_by_frequency_cm-1": {"0 to 50": 29, "50 to 100": 37, "100 to 150": 20, "150 to 200": 7, "200 to 250": 1, "250 to 300": 1, "over 300": 5}, "percent_of_heat_by_branch": {"1": 23, "2": 29, "3": 22, "4": 7, "5": 8, "6": 4, "7 to 21": 7}, "modes_that_carry_the_most_heat": [{"branch": 3, "at": "q = (1/15, 0, 0)", "equivalent_wavevectors": 6, "frequency_cm-1": 38, "speed_km_per_s": 5.3, "lifetime_ps": 18, "percent_of_heat": 4.2}, {"branch": 1, "at": "q = (1/15, 0, 0)", "equivalent_wavevectors": 6, "frequency_cm-1": 10, "speed_km_per_s": 2.1, "lifetime_ps": 83, "percent_of_heat": 3.1}, {"branch": 2, "at": "q = (1/15, 1/15, 1/7)", "equivalent_wavevectors": 12, "frequency_cm-1": 36, "speed_km_per_s": 3.4, "lifetime_ps": 12, "percent_of_heat": 1.6}, {"branch": 2, "at": "q = (0, 1/15, 1/7)", "equivalent_wavevectors": 6, "frequency_cm-1": 28, "speed_km_per_s": 3.2, "lifetime_ps": 21, "percent_of_heat": 1.5}, {"branch": 2, "at": "q = (1/15, 0, 1/7)", "equivalent_wavevectors": 6, "frequency_cm-1": 29, "speed_km_per_s": 3.2, "lifetime_ps": 19, "percent_of_heat": 1.4}, {"branch": 3, "at": "q = (1/15, 1/15, 0)", "equivalent_wavevectors": 6, "frequency_cm-1": 64, "speed_km_per_s": 5.0, "lifetime_ps": 8.8, "percent_of_heat": 1.4}, {"branch": 2, "at": "q = (1/15, 0, 0)", "equivalent_wavevectors": 6, "frequency_cm-1": 19, "speed_km_per_s": 2.7, "lifetime_ps": 20, "percent_of_heat": 1.2}, {"branch": 3, "at": "q = (0, 1/15, 1/7)", "equivalent_wavevectors": 6, "frequency_cm-1": 44, "speed_km_per_s": 4.5, "lifetime_ps": 8.2, "percent_of_heat": 1.2}], "heat_capacity_weighted_anharmonic_linewidth_percent_of_frequency": 6.1, "that_linewidth_without_four_phonon_scattering_percent": 3.9, "cubic_forces_at_classical_thermal_displacements_percent_of_harmonic": 22, "four_phonon_percent_of_heat_carrying_phonons_scattering": 21, "tunnelling_percent_of_conductivity": 10}, "ground_state": {"method": "r²SCAN", "program": "our DFT code", "energy_above_hull_meV_per_atom": 0, "magnetic_order_without_4f_moments": "none"}, "notes_on_the_results": {"notes": ["The conductivity would be 37% higher without four-phonon scattering, and 1% lower in the relaxation-time approximation.", "Our own correction for the longest sound waves, which phono3py's mesh samples poorly, gives 7% of the conductivity.", "The grains' walls are taken to scatter every phonon. The conductivity in grains includes 0.41 W/(m K) of tunnelling, which was calculated again with the walls' scattering added to the modes' widths. The values by axis within one grain include tunnelling.", "Tunnelling isn't calculated again for the mean values without four-phonon scattering and with one isotope of each element, but is held at 0.41 W/(m K).", "By the fitted force constants, the lowest optical mode at Γ is 97 cm⁻¹, moving the atoms mostly perpendicular to c, with 91% of its kinetic energy on Ho; and the lowest mode of the waves that double the cell, at A, is 18 cm⁻¹, moving the atoms mostly perpendicular to c, with 84% of its kinetic energy on Ho. Under 40 cm⁻¹ the fit can be off by tens of cm⁻¹, and can hide a weak instability. A mode can be low because its atoms are heavy, so these shares needn't show which atom is held most loosely.", "At 600 K its phonons are strongly damped. Heat then also shifts their frequencies, which is left out, and can change the value by a third or more.", "A separate calculation of its harmonic spectrum, by frozen waves, found no imaginary mode at its own wavevectors.", "The remaining notes are on the crystal's structure and ground state.", "An estimate puts this formula's other structure higher. It rests on a stored DFT result in VASP's r²SCAN, shifted by a fit to the scale of our DFT code's r²SCAN. Only the shift depends on a structure that a learned potential relaxed."]}, "run_times": {"this_property": ["Drawing of randomly displaced supercells: 1 s on 4 vCPUs (AMD EPYC).", "Our DFT code, r²SCAN single point, 118 runs: from 6 s (21 atoms, 2×2×2 k-mesh) to 21 s (35 atoms, 16 k-points) on 4 vCPUs (AMD EPYC), summing to 26 min.", "Our DFT code, r²SCAN DFPT permittivity and Born charges with their ground state (7 atoms, 108 k-points, 144-point k-mesh for the field's response in a reduced basis, 400-point k-mesh for the sum of the electric susceptibility): 69 s on 4 vCPUs (AMD EPYC).", "phono3py and FourPhonon, phonon Boltzmann transport with three-phonon scattering and randomly sampled four-phonon processes, after a fit of force constants to given forces (7 atoms, 1,575 three-phonon q-points): 4.0 min on 16 vCPUs (Intel Xeon).", "Together these used 2.8 vCPU-hours."]}}